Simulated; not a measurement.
{"material": "amorphous Si₀.₆Hf₀.₄O₂ on Ga₂AsP", "family": "amorphous insulators on silicon, germanium and other cubic channels", "design": {"channel": "Ga2AsP", "host": "Si", "guest": "Hf", "share": 0.4, "nitrogen": 0}, "what": "one cell of amorphous Si₀.₆Hf₀.₄O₂", "formula": "Hf14O70Si21", "method": "Quenched from the melt with the learned potential PET-MAD, which also gave the vibrations, and relaxed with its cell in r²SCAN (our DFT code). The gap with vibrations is from one snapshot, so its difference from the gap at rest is noisy. A gap is at Γ. It passes over one filled level for every 20 anions, and up to as many empty ones that are spread over fewer than ten atoms. The optical permittivity is from r²SCAN in VASP.", "check_against_measurements": {"summary": "This method failed its check, against internal photoemission from one group on 12 channels and photoemission from seven groups on silicon. Between channels, a change in the insulator's conduction edge over the channel's valence edge was 0.68 eV off (root mean square), where 0.5 was allowed and predicting no change gives 0.70. A change of insulator was 0.69 eV off for electrons, against 0.64, and 0.87 for holes, against 0.92. Without silica, both were about twice as far off as predicting no change. Against internal photoemission, the conduction edges of insulators other than silica lay 0.5 eV too low on silicon, on average, and 0.5 eV too high on germanium. Barriers for holes were 0.7 eV too high on average, and Al₂O₃'s and HfO₂'s on silicon 0.9 to 2.3 eV too high. Nine of the alloy channels weren't compared, SiGe among them. The channel's gap, which the barrier for electrons subtracts, is unchecked, as are the density, the permittivity and the bonds.", "properties": {}}, "caveats": ["By our own rule, a cell is partly crystallised if its cations' strongest Bragg peak is over half a perfect crystal's. Glassy ones have 0.15 to 0.4 of it, and some lie between.", "The hybrid's gaps of these glasses can miss those of real films by about 2 eV either way. Silica's is 9.9 eV against a measured 8.9 (Afanas'ev and Stesmans, 2000)."], "quench_ps": 13.8, "partly_crystallised": false, "density_g_cm3": 4.577, "optical_permittivity_zz": 2.657, "gap_ev": {"r2scan": 5.285, "hse06": 6.443, "dielectric_dependent_pbe0": 8.482, "dielectric_dependent_pbe0_with_vibrations": 8.286}, "cations": {"Hf": {"anions_around": 6.143, "median_bond_angstrom": 2.108}, "Si": {"anions_around": 4.0, "median_bond_angstrom": 1.621}}, "largest_force_left_ev_angstrom": 0.045, "structure_from_learned_potential": {"lattice_angstrom": [[11.727, 0.0, 0.0], [0.0, 11.727, 0.0], [0.0, 0.0, 11.727]], "sites_fractional": [["Hf", 0.4361, 0.7466, 0.7805], ["O", 0.1493, 0.8103, 0.8807], ["O", 0.5558, 0.3013, 0.6547], ["Hf", 0.9918, 0.1782, 0.3974], ["O", 0.5598, 0.6737, 0.8649], ["O", 0.365, 0.3172, 0.9357], ["O", 0.9251, 0.6559, 0.2734], ["O", 0.8966, 0.2461, 0.2775], ["O", 0.4816, 0.9663, 0.1311], ["O", 0.9411, 0.5299, 0.9082], ["O", 0.2174, 0.1637, 0.0411], ["O", 0.4217, 0.7501, 0.2159], ["O", 0.3193, 0.3198, 0.258], ["O", 0.9495, 0.1082, 0.7961], ["Si", 0.4598, 0.2245, 0.9653], ["Hf", 0.6037, 0.697, 0.5067], ["Si", 0.4708, 0.6388, 0.2766], ["O", 0.9641, 0.5085, 0.4496], ["Hf", 0.7738, 0.6022, 0.2274], ["Si", 0.781, 0.3144, 0.247], ["O", 0.1009, 0.0024, 0.6818], ["Hf", 0.8236, 0.9358, 0.472], ["Si", 0.4344, 0.0351, 0.7781], ["O", 0.3402, 0.392, 0.678], ["O", 0.9084, 0.3156, 0.7562], ["O", 0.773, 0.0806, 0.4044], ["O", 0.9446, 0.2072, 0.5573], ["Si", 0.7013, 0.2186, 0.0126], ["O", 0.4276, 0.113, 0.8897], ["O", 0.1045, 0.1025, 0.2732], ["O", 0.3241, 0.0422, 0.6946], ["O", 0.8635, 0.8566, 0.328], ["Si", 0.61, 0.1714, 0.6342], ["Hf", 0.1555, 0.9612, 0.3769], ["O", 0.8782, 0.9639, 0.6287], ["Si", 0.8484, 0.2586, 0.6373], ["O", 0.1938, 0.5018, 0.2996], ["O", 0.7861, 0.6847, 0.8579], ["O", 0.794, 0.6085, 0.065], ["Si", 0.2893, 0.449, 0.2169], ["Hf", 0.0077, 0.4932, 0.7598], ["O", 0.2552, 0.7803, 0.6747], ["Hf", 0.2002, 0.3213, 0.9793], ["Si", 0.8727, 0.6399, 0.9565], ["Si", 0.5483, 0.0845, 0.1454], ["Si", 0.6737, 0.6266, 0.8066], ["O", 0.0844, 0.8055, 0.3625], ["Si", 0.4455, 0.3681, 0.5908], ["O", 0.9962, 0.0086, 0.4338], ["O", 0.3909, 0.2926, 0.4905], ["Si", 0.2037, 0.0859, 0.6443], ["Si", 0.0246, 0.8486, 0.9275], ["Hf", 0.1344, 0.0462, 0.1142], ["Si", 0.2095, 0.3526, 0.7003], ["O", 0.737, 0.3011, 0.1168], ["O", 0.451, 0.6638, 0.4148], ["O", 0.9595, 0.7427, 0.9874], ["O", 0.9175, 0.7217, 0.4908], ["O", 0.8824, 0.5501, 0.6526], ["O", 0.4484, 0.9056, 0.8184], ["O", 0.7967, 0.4478, 0.266], ["O", 0.7417, 0.578, 0.4835], ["O", 0.0373, 0.9538, 0.0158], ["O", 0.0298, 0.265, 0.9482], ["O", 0.7827, 0.357, 0.5692], ["O", 0.4661, 0.1871, 0.1004], ["O", 0.3, 0.8591, 0.4118], ["O", 0.3285, 0.0612, 0.3221], ["Si", 0.8792, 0.5903, 0.5196], ["O", 0.5451, 0.0757, 0.7054], ["O", 0.6815, 0.2737, 0.3352], ["O", 0.1146, 0.4156, 0.6207], ["O", 0.5757, 0.0877, 0.2826], ["O", 0.1926, 0.2161, 0.6919], ["O", 0.4656, 0.738, 0.6113], ["O", 0.2305, 0.4386, 0.0922], ["O", 0.1301, 0.2909, 0.4123], ["O", 0.5921, 0.2637, 0.9392], ["O", 0.6813, 0.4879, 0.7971], ["O", 0.8091, 0.2069, 0.9304], ["O", 0.6114, 0.6372, 0.2793], ["O", 0.6622, 0.6523, 0.6672], ["O", 0.307, 0.6612, 0.8428], ["Hf", 0.314, 0.7275, 0.5187], ["Si", 0.6544, 0.1467, 0.3796], ["O", 0.216, 0.9198, 0.1928], ["O", 0.6767, 0.8402, 0.4853], ["O", 0.5184, 0.4836, 0.5628], ["O", 0.9545, 0.8879, 0.8164], ["Hf", 0.2879, 0.2139, 0.3808], ["O", 0.6656, 0.0962, 0.0711], ["Si", 0.1946, 0.7193, 0.7865], ["Hf", 0.1246, 0.4692, 0.4477], ["Si", 0.9297, 0.2232, 0.8677], ["Hf", 0.3755, 0.9084, 0.2463], ["O", 0.2052, 0.0863, 0.5044], ["O", 0.7431, 0.1728, 0.6716], ["O", 0.4077, 0.5255, 0.2287], ["O", 0.1618, 0.3999, 0.8225], ["Hf", 0.678, 0.4693, 0.6306], ["O", 0.2207, 0.5943, 0.5091], ["O", 0.0951, 0.6331, 0.7495], ["Si", 0.9561, 0.7596, 0.3565], ["Si", 0.9688, 0.991, 0.7266], ["O", 0.5878, 0.1459, 0.5003]]}, "structure_after_r2scan": {"lattice_angstrom": [[11.566, -0.511, -0.223], [-0.511, 11.696, -0.19], [-0.223, -0.19, 11.317]], "sites_fractional": [["Hf", 0.4311, 0.7497, 0.7956], ["O", 0.154, 0.8165, 0.8853], ["O", 0.5667, 0.2945, 0.6357], ["Hf", 0.9795, 0.1664, 0.3518], ["O", 0.5521, 0.6775, 0.8807], ["O", 0.37, 0.3428, 0.9172], ["O", 0.9783, 0.598, 0.3619], ["O", 0.8724, 0.2316, 0.2433], ["O", 0.3926, 0.9996, 0.0933], ["O", 0.9405, 0.5389, 0.9485], ["O", 0.2042, 0.1971, 0.0305], ["O", 0.4698, 0.785, 0.226], ["O", 0.3147, 0.3493, 0.2483], ["O", 0.9605, 0.1125, 0.7978], ["Si", 0.4517, 0.2446, 0.943], ["Hf", 0.5949, 0.6779, 0.5218], ["Si", 0.4837, 0.6605, 0.2804], ["O", 0.9879, 0.4805, 0.5573], ["Hf", 0.7947, 0.6017, 0.2969], ["Si", 0.7631, 0.3071, 0.2341], ["O", 0.0974, 0.003, 0.674], ["Hf", 0.8224, 0.9205, 0.4606], ["Si", 0.4252, 0.0351, 0.7713], ["O", 0.3728, 0.3915, 0.6788], ["O", 0.8975, 0.3086, 0.7329], ["O", 0.7491, 0.0442, 0.3726], ["O", 0.9338, 0.205, 0.5173], ["Si", 0.6863, 0.2159, 0.9896], ["O", 0.3986, 0.1262, 0.8741], ["O", 0.1089, 0.0971, 0.2526], ["O", 0.3211, 0.0294, 0.671], ["O", 0.8761, 0.7757, 0.3691], ["Si", 0.6032, 0.1607, 0.6135], ["Hf", 0.1568, 0.965, 0.3693], ["O", 0.8742, 0.9586, 0.6237], ["Si", 0.8424, 0.2564, 0.6001], ["O", 0.1965, 0.5268, 0.2883], ["O", 0.7741, 0.6742, 0.9102], ["O", 0.828, 0.6287, 0.1328], ["Si", 0.2876, 0.4753, 0.2036], ["Hf", 0.9965, 0.4786, 0.8002], ["O", 0.2542, 0.7764, 0.6858], ["Hf", 0.2032, 0.3414, 0.9531], ["Si", 0.8786, 0.6481, 0.0021], ["Si", 0.5073, 0.0908, 0.1123], ["Si", 0.6627, 0.6208, 0.8323], ["O", 0.1149, 0.8018, 0.4253], ["Si", 0.4602, 0.3663, 0.5755], ["O", 0.9821, 0.9915, 0.3968], ["O", 0.4016, 0.2878, 0.4702], ["Si", 0.2047, 0.0893, 0.637], ["Si", 0.0383, 0.8607, 0.9392], ["Hf", 0.2089, 0.0553, 0.1145], ["Si", 0.2339, 0.3515, 0.672], ["O", 0.7186, 0.3072, 0.0973], ["O", 0.4371, 0.6731, 0.4155], ["O", 0.9689, 0.7625, 0.012], ["O", 0.9634, 0.7063, 0.5662], ["O", 0.8571, 0.5407, 0.708], ["O", 0.4439, 0.9148, 0.8279], ["O", 0.7864, 0.4364, 0.2836], ["O", 0.7713, 0.5787, 0.5018], ["O", 0.082, 0.9715, 0.0214], ["O", 0.0158, 0.3193, 0.9174], ["O", 0.7741, 0.3568, 0.5492], ["O", 0.4611, 0.2146, 0.0856], ["O", 0.3241, 0.8926, 0.4245], ["O", 0.3166, 0.0912, 0.2944], ["Si", 0.8992, 0.5779, 0.5766], ["O", 0.5418, 0.0782, 0.7053], ["O", 0.662, 0.2414, 0.3105], ["O", 0.1939, 0.3682, 0.5378], ["O", 0.5431, 0.0514, 0.2514], ["O", 0.2108, 0.2149, 0.7023], ["O", 0.4601, 0.73, 0.623], ["O", 0.2281, 0.4621, 0.071], ["O", 0.0977, 0.3007, 0.3518], ["O", 0.5867, 0.264, 0.9055], ["O", 0.6557, 0.4812, 0.8176], ["O", 0.8012, 0.199, 0.9177], ["O", 0.6203, 0.6366, 0.3181], ["O", 0.6648, 0.6472, 0.6878], ["O", 0.2991, 0.6617, 0.8618], ["Hf", 0.3043, 0.7421, 0.5199], ["Si", 0.6361, 0.1141, 0.3561], ["O", 0.2189, 0.8998, 0.2146], ["O", 0.6765, 0.8234, 0.4915], ["O", 0.5396, 0.4846, 0.5479], ["O", 0.957, 0.8939, 0.8273], ["Hf", 0.2646, 0.2393, 0.3648], ["O", 0.6287, 0.093, 0.0422], ["Si", 0.1893, 0.7153, 0.7979], ["Hf", 0.1102, 0.4754, 0.4292], ["Si", 0.9197, 0.2285, 0.8511], ["Hf", 0.3877, 0.9223, 0.2646], ["O", 0.1951, 0.1029, 0.4932], ["O", 0.7413, 0.1586, 0.6367], ["O", 0.4111, 0.5574, 0.2056], ["O", 0.1663, 0.4116, 0.7781], ["Hf", 0.6893, 0.4632, 0.6482], ["O", 0.2088, 0.6017, 0.5118], ["O", 0.0825, 0.6228, 0.7669], ["Si", 0.9937, 0.7252, 0.4275], ["Si", 0.9693, 0.9899, 0.729], ["O", 0.5681, 0.1157, 0.4784]]}, "run_times": ["r²SCAN and HSE06 on the channel's crystal in our DFT code (8 atoms): 49 s on 16 vCPUs (AMD EPYC).", "melt, quench and vibrations of the glass with PET-MAD, 6 runs (105 atoms): 2,410 to 2,754 s each on 4 vCPUs (AMD EPYC).", "r²SCAN relaxation of the glass in our DFT code, 6 runs (105 atoms): 123 to 707 s each on 16 vCPUs (AMD EPYC, Intel Xeon).", "levels of the glass in our DFT code, once with HSE06 and twice with dielectric-dependent PBE0, 6 runs (105 atoms): 325 to 522 s each on 16 vCPUs (AMD EPYC).", "melt and quench of the insulator on the channel with PET-MAD, 10 runs (235 atoms): 543 to 1,776 s each on 16 vCPUs (AMD EPYC, Intel Xeon).", "r²SCAN relaxation of the stack in our DFT code, 10 runs (235 atoms): 222 to 761 s each on 16 vCPUs (AMD EPYC, Intel Xeon)."]}